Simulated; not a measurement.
{"material": "amorphous SiO₂/largely crystalline HfO₂ with an oxide layer of 75% Sn and 25% W", "family": "dipole layers between amorphous silica and largely crystalline hafnia", "design": {"dopant": "Sn", "codopant": "W", "share": 25}, "added_cations_1e14_per_cm2": {"Sn": 5.44, "W": 1.81}, "method": "Learned potentials made this structure. NEP89 quenched the two films, and PET-MAD relaxed them, and then, with every mass set to 25 u, melted the middle of the stack at 5000 K, held it at 3200 K for 4.5 ps, cooled it to 1400 K in 9 ps and then to 100 K, and relaxed it. r²SCAN at 500 eV (PAW, Γ point, dipole correction) then relaxed it for up to 12 steps, towards 0.12 eV/Å. Atoms tagged 0 stayed where the potentials put them, and those tagged 2 moved as one body. The undoped stacks' and crystalline oxides' values were calculated beforehand in the DFT code, with the same PAW files. A threshold shift is the vacuum step of a blank, which is the same stack with a layer of HfO₂, less this stack's.", "check_against_measurements": "This method missed its check: for six elements, differences between mean shifts were 0.32 V off, where 0.25 was allowed and predicting no change gives 0.44. That supports a large change's direction, and not its size. The other quantities are unchecked. No measured shift was compared for Sn. No measured shift was compared for W.", "limits": "There is no silicon channel, gate metal or fixed charge, and the layer was put at the interface by hand. The potentials have no explicit long-range electrostatics. PET-MAD's energies favour large dipoles more than r²SCAN's do, so it probably exaggerates differences between layers. The slab's free faces can set its gap. The melt's height is fixed by an assumed volume for each oxide, which the added thickness mostly repeats.", "note": "This is one small glass. Its step scatters from glass to glass by 0.6 to 1.2 V, depending on the layer, so only the mean of many is a prediction. A state's shares are as the DFT code divides it among the atoms, and another division would give other shares.", "zero_of_the_shifts": "The blank only adds HfO₂ to HfO₂, which should shift nothing, yet its vacuum step lies 0.26 ± 0.05 V from that of the stack with no layer, for an unknown cause. So the zero of these shifts is unsure by about that much, and those from the blank were mostly more negative than the measured ones. This layer's mean shift is negative from the blank and positive from the stack with no layer, so the calculation doesn't show which way it moves a threshold.", "threshold_shift_of_all_cells_V": {"mean": -0.111, "standard_error": 0.076, "cells": 116, "mean_from_the_stack_with_no_layer": 0.153}, "r2SCAN": {"vacuum_step_hafnia_less_silica_eV": -1.351, "slab_gap_eV": 2.928, "highest_filled_state_shares": {"O": 0.95, "Si": 0.0, "Hf": 0.05, "Sn": 0.0, "W": 0.0}, "lowest_empty_state_shares": {"O": 0.56, "Si": 0.01, "Hf": 0.03, "Sn": 0.31, "W": 0.09}, "threshold_shift_V": -0.351, "largest_force_left_eV_per_angstrom": 0.088, "dopants": {"Sn": {"effective_coordination_number": 4.49, "oxygen_bond_angstrom": 1.997, "share_of_its_oxygens_on_Si": 0.29, "share_of_its_oxygens_on_Hf": 0.33}, "W": {"effective_coordination_number": 4.38, "oxygen_bond_angstrom": 1.815, "share_of_its_oxygens_on_Si": 0.0, "share_of_its_oxygens_on_Hf": 0.56}}, "Si_O_Si_bridges": 45, "oxygens_on_one_Si": 6, "O_O_bonds": 0}, "structure_from_the_learned_potentials": {"cell_angstrom": [10.5, 10.5, 30.0], "elements": "O O O O O Si Si Si Si O Si Si O O O O O O O O Si Si O O Si Si O O O O Si O O Si Si O O Si O O Si Si Si Si O Si O O O O O O Si Si O O O Si O O O O O Si O O O O O Si O O Hf O Hf Hf Hf Hf O O O O O O O O O O O Hf O O O O O O O O O O O O O O Hf Hf Hf O O O O O Hf Hf Hf O O O O O Hf Hf Hf Hf Hf Hf O Hf O Hf Hf O O O O O Hf Hf O O Hf O O O O O O Sn O O Sn O O Sn O O Sn W O O O O W O O O O O Sn Sn", "tags": "01101001111001001110010101100011110000111111101110000111000000000011100122111121112121122122212112121221121221212121121212212222112211112122211211111111111111111111111111", "positions_angstrom": [[1.5, 6.109, 8.773], [9.592, 2.085, 11.893], [8.571, 10.228, 12.434], [9.453, 1.032, 5.446], [10.318, 7.826, 12.948], [4.208, 8.184, 6.451], [9.647, 2.476, 6.241], [8.957, 5.498, 11.077], [1.662, 9.87, 10.49], [3.039, 9.192, 11.044], [6.999, 3.673, 9.574], [3.072, 6.487, 8.639], [7.533, 4.379, 8.142], [9.902, 4.804, 12.207], [8.498, 3.562, 5.827], [2.8, 2.696, 7.765], [2.071, 0.891, 9.945], [1.408, 3.071, 12.366], [5.319, 7.787, 11.679], [9.347, 2.106, 7.804], [7.524, 4.675, 6.556], [10.339, 3.286, 12.678], [7.769, 8.031, 7.884], [3.724, 4.115, 12.413], [6.704, 9.218, 7.914], [0.334, 7.192, 9.093], [7.823, 6.576, 11.545], [3.265, 4.152, 5.681], [8.193, 6.123, 6.171], [9.105, 8.671, 5.644], [2.816, 2.944, 13.139], [5.962, 2.819, 12.604], [9.174, 0.446, 9.939], [5.238, 1.352, 12.741], [9.963, 10.041, 5.957], [0.976, 9.902, 5.438], [5.645, 8.907, 6.729], [2.952, 1.328, 8.63], [2.134, 8.419, 15.326], [3.62, 1.566, 12.782], [6.467, 6.895, 12.4], [3.727, 7.748, 11.381], [9.623, 0.525, 11.5], [5.294, 4.173, 12.006], [9.859, 6.432, 10.121], [2.338, 2.895, 6.208], [5.752, 0.647, 14.087], [3.587, 6.718, 10.145], [8.255, 4.171, 10.466], [3.351, 7.867, 7.804], [0.69, 3.065, 6.076], [9.98, 10.101, 7.579], [4.397, 5.188, 6.319], [5.802, 0.629, 9.795], [6.091, 9.53, 9.406], [1.669, 5.094, 19.202], [5.934, 4.643, 6.116], [2.359, 10.478, 6.053], [3.961, 5.355, 7.887], [3.424, 9.337, 5.631], [2.252, 0.192, 7.685], [2.692, 1.472, 5.458], [4.458, 0.77, 8.893], [8.807, 7.499, 6.778], [10.143, 7.243, 7.641], [4.354, 6.725, 5.704], [0.931, 8.632, 9.631], [6.704, 2.045, 9.524], [5.675, 4.265, 10.392], [9.003, 0.622, 8.361], [7.481, 0.161, 7.931], [6.983, 7.743, 13.668], [3.987, 4.999, 24.133], [5.137, 3.248, 24.558], [8.235, 8.465, 20.436], [5.651, 3.175, 19.27], [7.764, 8.459, 17.109], [0.18, 6.632, 19.269], [10.387, 3.258, 24.562], [1.722, 10.343, 20.921], [4.043, 6.978, 20.22], [1.624, 3.125, 20.883], [2.695, 3.256, 24.509], [8.831, 8.77, 15.516], [5.457, 5.0, 22.744], [6.829, 3.358, 20.93], [9.448, 3.192, 20.701], [5.456, 8.501, 22.742], [10.383, 10.257, 24.557], [5.838, 10.446, 19.118], [7.941, 10.255, 24.508], [7.983, 8.505, 22.55], [5.458, 1.503, 22.739], [7.107, 1.576, 19.016], [2.692, 10.253, 24.505], [9.344, 6.721, 20.815], [1.286, 5.561, 14.751], [2.736, 1.508, 22.55], [4.568, 1.526, 18.885], [2.734, 8.507, 22.545], [1.999, 1.924, 18.604], [5.134, 10.252, 24.555], [5.132, 6.75, 24.557], [7.059, 4.783, 18.809], [5.685, 6.546, 18.997], [1.322, 10.258, 23.032], [2.99, 1.47, 20.324], [7.985, 5.004, 22.552], [10.383, 6.754, 24.558], [4.185, 10.022, 20.224], [7.94, 6.758, 24.508], [6.61, 8.484, 19.03], [6.576, 3.252, 23.032], [8.521, 1.329, 20.475], [1.325, 3.258, 23.034], [6.89, 10.272, 20.891], [6.772, 6.55, 20.763], [7.987, 1.507, 22.551], [1.021, 6.681, 17.249], [7.944, 3.255, 24.509], [3.155, 5.033, 20.446], [3.985, 8.501, 24.13], [9.235, 8.505, 24.136], [8.291, 4.89, 20.502], [6.571, 6.752, 23.033], [9.238, 5.004, 24.136], [2.691, 6.757, 24.501], [3.99, 1.501, 24.133], [1.493, 6.994, 20.849], [0.498, 3.342, 19.198], [6.573, 10.253, 23.032], [0.206, 8.507, 22.746], [4.131, 3.209, 20.693], [6.133, 10.018, 17.082], [5.988, 3.176, 16.856], [6.677, 6.64, 17.118], [9.239, 1.507, 24.137], [2.765, 8.652, 20.498], [0.208, 1.51, 22.746], [2.736, 5.002, 22.548], [1.32, 6.756, 23.029], [5.882, 5.447, 12.809], [10.006, 3.154, 14.242], [0.206, 5.006, 22.744], [9.78, 1.722, 18.737], [8.816, 5.631, 15.781], [9.385, 10.047, 20.514], [5.787, 1.222, 15.976], [4.535, 4.87, 18.891], [3.818, 0.973, 16.32], [8.687, 8.682, 13.6], [8.721, 10.239, 17.712], [2.975, 7.161, 12.686], [10.404, 4.46, 15.64], [0.58, 10.298, 11.631], [1.993, 8.836, 18.498], [7.429, 4.652, 16.798], [9.237, 1.289, 16.957], [3.918, 7.174, 17.367], [2.574, 3.011, 14.736], [8.955, 3.238, 16.867], [5.586, 0.538, 11.388], [2.334, 7.833, 17.037], [9.679, 4.973, 18.913], [9.118, 7.825, 18.534], [1.063, 3.638, 17.032], [7.856, 1.234, 15.772], [0.357, 1.05, 16.192], [2.223, 2.075, 16.494], [1.418, 7.21, 13.805]]}, "structure_after_r2SCAN": {"cell_angstrom": [10.5, 10.5, 30.0], "elements": "O O O O O Si Si Si Si O Si Si O O O O O O O O Si Si O O Si Si O O O O Si O O Si Si O O Si O O Si Si Si Si O Si O O O O O O Si Si O O O Si O O O O O Si O O O O O Si O O Hf O Hf Hf Hf Hf O O O O O O O O O O O Hf O O O O O O O O O O O O O O Hf Hf Hf O O O O O Hf Hf Hf O O O O O Hf Hf Hf Hf Hf Hf O Hf O Hf Hf O O O O O Hf Hf O O Hf O O O O O O Sn O O Sn O O Sn O O Sn W O O O O W O O O O O Sn Sn", "tags": "01101001111001001110010101100011110000111111101110000111000000000011100122111121112121122122212112121221121221212121121212212222112211112122211211111111111111111111111111", "positions_angstrom": [[1.5, 6.109, 8.773], [9.627, 2.054, 11.931], [8.606, 10.176, 12.391], [9.453, 1.032, 5.446], [10.454, 7.786, 12.93], [4.208, 8.184, 6.451], [9.647, 2.476, 6.241], [9.012, 5.47, 11.07], [1.689, 9.869, 10.471], [3.09, 9.211, 10.984], [7.022, 3.68, 9.566], [3.072, 6.487, 8.639], [7.533, 4.379, 8.142], [9.988, 4.763, 12.159], [8.498, 3.562, 5.827], [2.8, 2.696, 7.765], [2.065, 0.904, 9.94], [1.481, 2.989, 12.326], [5.415, 7.818, 11.611], [9.347, 2.106, 7.804], [7.524, 4.675, 6.556], [10.424, 3.258, 12.657], [7.769, 8.031, 7.884], [3.756, 4.11, 12.32], [6.704, 9.218, 7.914], [0.342, 7.198, 9.088], [7.892, 6.546, 11.581], [3.265, 4.152, 5.681], [8.193, 6.123, 6.171], [9.105, 8.671, 5.644], [2.896, 2.942, 13.093], [6.033, 2.884, 12.567], [9.192, 0.458, 9.935], [5.363, 1.397, 12.738], [9.963, 10.041, 5.957], [0.976, 9.902, 5.438], [5.645, 8.907, 6.729], [2.952, 1.328, 8.63], [2.403, 8.549, 15.282], [3.742, 1.572, 12.825], [6.518, 6.915, 12.386], [3.811, 7.785, 11.336], [9.658, 0.508, 11.491], [5.328, 4.215, 11.963], [9.871, 6.44, 10.115], [2.338, 2.895, 6.208], [5.981, 0.74, 14.063], [3.621, 6.724, 10.134], [8.287, 4.158, 10.455], [3.351, 7.867, 7.804], [0.69, 3.065, 6.076], [9.98, 10.101, 7.579], [4.397, 5.188, 6.319], [5.813, 0.639, 9.784], [6.092, 9.534, 9.403], [2.055, 5.171, 19.156], [5.934, 4.643, 6.116], [2.359, 10.478, 6.053], [3.961, 5.355, 7.887], [3.424, 9.337, 5.631], [2.252, 0.192, 7.685], [2.692, 1.472, 5.458], [4.458, 0.77, 8.893], [8.807, 7.499, 6.778], [10.143, 7.243, 7.641], [4.354, 6.725, 5.704], [0.943, 8.634, 9.622], [6.704, 2.061, 9.504], [5.712, 4.314, 10.359], [9.003, 0.622, 8.361], [7.481, 0.161, 7.931], [7.054, 7.752, 13.659], [4.421, 5.106, 24.082], [5.571, 3.355, 24.507], [8.662, 8.584, 20.383], [6.032, 3.286, 19.218], [8.123, 8.554, 17.082], [0.572, 6.72, 19.21], [10.821, 3.365, 24.511], [2.139, 10.453, 20.876], [4.446, 7.096, 20.18], [2.033, 3.218, 20.838], [3.129, 3.363, 24.458], [9.069, 8.837, 15.416], [5.892, 5.107, 22.693], [7.245, 3.444, 20.871], [9.854, 3.306, 20.667], [5.89, 8.608, 22.691], [10.818, 10.364, 24.506], [6.236, 10.553, 19.07], [8.376, 10.362, 24.456], [8.418, 8.612, 22.499], [5.892, 1.61, 22.688], [7.503, 1.688, 18.93], [3.126, 10.36, 24.454], [9.759, 6.832, 20.76], [1.519, 5.646, 14.699], [3.17, 1.615, 22.498], [4.96, 1.628, 18.846], [3.168, 8.614, 22.494], [2.375, 2.031, 18.558], [5.568, 10.359, 24.503], [5.566, 6.857, 24.506], [7.445, 4.893, 18.766], [6.072, 6.667, 18.972], [1.756, 10.365, 22.98], [3.39, 1.577, 20.277], [8.419, 5.111, 22.501], [10.817, 6.861, 24.507], [4.594, 10.112, 20.171], [8.374, 6.865, 24.457], [7.016, 8.59, 18.995], [7.01, 3.359, 22.981], [8.906, 1.448, 20.42], [1.76, 3.365, 22.983], [7.305, 10.395, 20.834], [7.185, 6.654, 20.723], [8.421, 1.614, 22.5], [1.465, 6.775, 17.226], [8.378, 3.362, 24.458], [3.545, 5.149, 20.39], [4.419, 8.608, 24.079], [9.669, 8.612, 24.084], [8.691, 5.0, 20.45], [7.006, 6.858, 22.982], [9.672, 5.111, 24.085], [3.125, 6.864, 24.45], [4.424, 1.608, 24.082], [1.912, 7.091, 20.783], [0.875, 3.435, 19.17], [7.007, 10.36, 22.981], [0.641, 8.614, 22.694], [4.533, 3.324, 20.642], [6.44, 10.114, 17.042], [6.309, 3.288, 16.813], [7.036, 6.742, 17.08], [9.673, 1.614, 24.086], [3.166, 8.764, 20.446], [0.642, 1.617, 22.695], [3.17, 5.109, 22.496], [1.755, 6.863, 22.978], [5.872, 5.493, 12.788], [10.152, 3.193, 14.237], [0.64, 5.113, 22.692], [10.154, 1.814, 18.692], [9.132, 5.71, 15.718], [9.793, 10.172, 20.471], [6.099, 1.318, 15.946], [4.925, 4.995, 18.857], [4.124, 1.12, 16.254], [8.792, 8.623, 13.528], [9.046, 10.326, 17.684], [3.116, 7.231, 12.681], [10.694, 4.494, 15.587], [0.616, 10.283, 11.626], [2.401, 9.0, 18.433], [7.749, 4.759, 16.751], [9.535, 1.391, 16.935], [4.323, 7.333, 17.303], [2.662, 3.087, 14.688], [9.237, 3.331, 16.868], [5.658, 0.564, 11.384], [2.728, 7.974, 16.99], [10.064, 5.075, 18.86], [9.52, 7.922, 18.468], [1.36, 3.731, 17.008], [8.156, 1.316, 15.737], [0.65, 1.131, 16.16], [2.501, 2.159, 16.462], [1.592, 7.332, 13.826]]}, "run_times": ["melt and quench of 2 cells with the learned potential PET-MAD, 64 runs (170 atoms): 2,104 to 5,144 s each on 4 vCPUs (AMD EPYC, Intel Xeon).", "r²SCAN relaxation, 128 runs (170 atoms): 124 to 938 s each on 16 vCPUs (AMD EPYC, Intel Xeon).", "HSE06 single point, 3 runs (170 atoms): 432 to 1,078 s each on 16 vCPUs (AMD EPYC, Intel Xeon)."]}